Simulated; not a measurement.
{"formula": "In2GaAlSe6", "space_group": "C2/c", "property": "refractive index and optical absorption", "method": {"name": "r²SCAN+rVV10 by independent particles, moved to HSE06's gap, without excitons, local fields, phonons or spin–orbit coupling", "program": "dft", "known_error": "In our tests on 54 crystals with direct gaps over 1.2 eV, it missed the refractive index measured below the gap by 3% on average, while Abbe numbers were about a quarter too high, and absorption near the edge was often only half the measured."}, "notes": ["The onsets share the error of HSE06's gap. In our tests on 150 semiconductors to which it gave 1 to 4 eV, HSE06 missed the measured gap by 0.3 eV on average, and was up to about 1 eV too narrow in ionic ones."], "caution": "Some of these results are doubtful; see the notes after them.", "structure": {"cell": {"a": 11.986, "b": 16.349, "c": 6.067, "beta": 119.88}, "sites": [["In", "8f", 0.1252, 0.0845, 0.0774], ["Ga", "4e", 0, 0.3214, 0.25], ["Al", "4e", 0, 0.6724, 0.25], ["Se", "8f", 0.113, 0.4143, 0.6071], ["Se", "8f", 0.1325, 0.0794, 0.6367], ["Se", "8f", 0.1386, 0.2523, 0.1305]], "relaxed_in": "r²SCAN+rVV10", "starting_structure": "a calculated one from the Alexandria database"}, "values": {"refractive_index_at_long_wavelengths": 2.71, "electronic_permittivity": 7.34, "refractive_index_at_589_nm": 3.11, "refractive_index_at_589_nm_by_polarisation": {"at 15° from c": 3.03, "along b": 3.14, "at 45° from a": 3.18}, "birefringence_at_long_wavelengths": 0.054, "birefringence_at_589_nm": 0.152, "abbe_number": null, "onset_of_direct_absorption_at_1_per_μm_eV": 1.94, "onset_above_band_gap_eV": 0.53, "onset_of_direct_absorption_at_10_per_μm_eV": 2.77, "direct_absorption_at_589_nm_per_μm": 3.6, "efficiency_of_an_ideal_solar_cell_0.5_μm_thick_by_direct_absorption_percent": 18.3}, "ground_state": {"method": "r²SCAN+rVV10", "program": "dft", "energy_above_hull_meV_per_atom": 51, "magnetic_order": "none"}, "notes_on_the_results": {"notes": ["Every transition is moved up by 0.38 eV, which makes the least direct gap 1.41 eV, as in HSE06. That is also its band gap.", "The transition across r²SCAN+rVV10's least direct gap, at Γ, is weak: its Kane energy 2|p|²/m is 0.25 eV, as a mean over polarisations. The first transition at that point whose mean Kane energy is 1 eV or more lies 0.51 eV higher.", "Direct absorption that is under 1 per μm, but can still matter in a thick piece, begins at the least direct gap of 1.41 eV.", "Some polarisation reaches 1 per μm at 1.90 eV, and at 2.11 eV all of them do, a spread of 0.21 eV. The first polarisation lies along b and the last at 10° from c, 90° apart.", "Up to 8 eV, the mean ε₂, smoothed by 0.1 eV, has a peak of 9.6 at 5.9 eV.", "Light of 589 nm lies above the direct gap, so the index there is the real part of a complex one, which we haven't tested and which can change fast with the wavelength. The mean index rises by 0.0740 from 656 to 486 nm, for an Abbe number of 28.6, which doesn't count, since the crystal absorbs at or near those wavelengths.", "Sunlight (AM1.5G) offers 32.6 mA/cm² above the band gap of 1.41 eV, of which a film 500 nm thick on a mirror, with no reflection at its front, absorbs 18.2. With only the radiative loss of a perfect absorber with that gap, a film's efficiency would be 18.3%.", "The remaining notes are on the crystal's structure and ground state.", "At its size, the gap in r²SCAN+rVV10 is typically 20 to 40% too narrow, by our tests, and can be under half the real one."]}, "run_times": {"this_property": ["HSE06 single point with band energies (20 atoms, 45 k-points, bands at 5 k-points): 43 s on 32 vCPUs (AMD EPYC).", "r²SCAN+rVV10 single point with independent-particle optics (20 atoms, 45 k-points, 231 bands, k·p interpolation between the k-points): 44 s on 16 vCPUs (AMD EPYC).", "r²SCAN+rVV10 single point with independent-particle optics (20 atoms, 45 k-points, 1 k-point for the optics, 31 empty bands): 29 s on 16 vCPUs (AMD EPYC).", "Together these used 42 vCPU-minutes."]}}